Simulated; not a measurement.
{"molecule": "GaCl(NMe2)", "what": "The cross section and rate for the ionisation of chloro(dimethylamido)gallium by electrons, with its polarisability, in the gas", "formula": "C2H6ClGaN", "ligands": {"NMe2": "dimethylamido"}, "about": "Each species is calculated as one molecule in vacuum, in its lowest form found. Molecules are chosen to fill series, and some have never been made.", "series": ["The ions of MCl(NMe2), in the gas", "The ions of Ga(NMe2)X, in the gas", "The ions of GaClX, in the gas", "The ions of GaClₙ(NMe2), in the gas", "The ions of GaCl₂₋ₙ(NMe2)ₙ, in the gas", "The ions of GaCl(NMe2)ₙ, in the gas"], "method": {"structure": "The lowest form found of the neutral, a doublet, from starts that the learned potential OrbMol-v2 proposed. It was relaxed in ωB97X-D3(BJ), in PySCF.", "cross_section": "The binary-encounter-Bethe (BEB) model of Kim and Rudd (Phys. Rev. A 50, 3954), a formula with no fitted constant, on the binding and kinetic energies of Hartree–Fock orbitals from PySCF 2.15.1. Those are in def2-TZVP. The level with the largest share (99%) of the orbital that ωB97X-D3(BJ)'s ion lacks is moved to ωB97M-V's vertical ionisation energy, as is any that lies above that, and the others keep Hartree–Fock's energies, which are often too deep. The rates depend strongly on those levels, so they're rougher than the peak. It's the total over all the ions that a collision gives, but leaves out excitation followed by autoionisation. Orbitals of like energies are listed together. Atoms beyond Ne have that basis uncontracted, and SBKJC core potentials, after Huo and Kim (Chem. Phys. Lett. 319, 576). Ionisation from those cores is left out.", "on_G₀W₀'s_levels": "The same sum, on ωB97X-D3(BJ)'s orbitals in that basis, with their binding energies from PySCF's G₀W₀ (density-fitted, by analytic continuation), and with no level moved. Each estimates a band of the photoelectron spectrum, without spin–orbit coupling, though beyond about 20 eV a real band often breaks up into satellites. Levels that DFT puts deeper than 40 eV only keep DFT's energies, and are marked so. A level's make-up is Löwdin's, in the free atoms' orbitals. Each spin has levels of its own, which only roughly stand for the ion's multiplets.", "dipole_and_polarisability": "ωB97M-V without its VV10 term, in PySCF, with all electrons in x2c-TZVPPall and diffuse functions. The polarisability is the electronic part alone, from the dipole in small static fields."}, "checks_against_measurements": ["On 13 measured peak cross sections of main-group molecules (etchants, CO2 and halides of Si, Ga, Ge and Sn), BEB on Hartree–Fock's levels is off by a mean of 1.54 Å² (20.6%), and it misses the limits that were set beforehand (20% in values, 50% in their differences, and 85% of those with the right sign). Its mean signed error is -9.8%, and its largest is 3.71 Å². Its differences between related molecules are 38% off, and 10 of the 11 that are clearly not zero have the right sign. On those 13, BEB on G₀W₀'s levels is off by 22.7%, and misses the limits too. On 7 more (alcohols, oxides of nitrogen and C2H2), which are too few to judge, the two are off by 12.5% and 20.6%, or 16.1% and 19.5% with a rough value for SiMe4.", "The rates, and the cross sections away from the peak, aren't checked.", "On 240 measured photoelectron bands up to 20 eV, of 50 small closed-shell molecules with no metal (matched in order), G₀W₀ is off by a mean of 0.24 eV (1.6%) and at most 1.0 eV, which passes the limit of 3% that was set beforehand. On 58 measured first bands of closed shells, many with heavy atoms, G₀W₀ is off by a mean of 0.15 eV (1.3%) and at most 0.5 eV, which passes the limit of 3% that was set beforehand. Radicals' aren't checked.", "On 16 measured polarisabilities (of hydrides, halides, three metallocenes and OsO4), ωB97M-V is off by a mean of 0.31 Å³ (3.6%), which passes the limit of 6% that was set beforehand, as do its trends. It had no case like this one, so this counts as unchecked."], "vertical_ionisation_energy_eV": {"ωB97M-V": 8.45, "PBE0-D3(BJ)": 8.32, "r²SCAN-D4": 8.25, "B2GP-PLYP-D3(BJ)": 8.47, "CCSD(T)": 8.57}, "Hartree–Fock_orbitals_[binding_eV,kinetic_eV,electrons]": [[9.2, 26.8, 1], [9.6, 41.2, 2, "moved to the ionisation energy"], [12.2, 23.8, 4], [12.5, 37.5, 1], [13.1, 37.4, 1], [14.2, 33.5, 2], [14.4, 27.6, 1], [14.8, 27.5, 2], [15.1, 24.9, 1], [16.4, 34.7, 2], [16.9, 26.7, 2], [17.6, 29.3, 1], [18.0, 30.3, 1], [22.8, 42.6, 2], [26.0, 37.8, 2], [28.6, 30.5, 2], [31.7, 175.2, 2], [32.6, 348.0, 8], [33.2, 218.0, 2], [123.8, 166.7, 6], [179.7, 88.6, 2], [306.1, 436.0, 4], [423.1, 601.9, 2]], "BEB_cross_section_Å²": {"10 eV": 0.339, "12 eV": 0.859, "15 eV": 2.26, "20 eV": 5.3, "30 eV": 9.56, "50 eV": 13.1, "70 eV": 13.8, "100 eV": 13.4, "200 eV": 10.7, "500 eV": 6.47, "1000 eV": 4.0}, "its_peak": {"eV": 74, "Å²": 13.8}, "BEB_rate_coefficient_for_Maxwellian_electrons_m³_per_s": {"kT = 2 eV": {"value": 4.9e-16, "with_the_methods'_highest_and_lowest_ionisation_energies": [4.7e-16, 5.3e-16]}, "kT = 3 eV": {"value": 3.4e-15, "with_the_methods'_highest_and_lowest_ionisation_energies": [3.3e-15, 3.5e-15]}, "kT = 5 eV": {"value": 2e-14, "with_the_methods'_highest_and_lowest_ionisation_energies": [2e-14, 2e-14]}, "kT = 10 eV": {"value": 9.8e-14, "with_the_methods'_highest_and_lowest_ionisation_energies": [9.8e-14, 1e-13]}}, "on_G₀W₀'s_levels": {"G₀W₀_levels_[binding_eV,kinetic_eV,electrons,make-up]": [[8.6, 30.5, 1, "35% Ga 4s, 31% Ga 4p"], [8.8, 42.7, 2, "68% N 2p"], [11.5, 24.9, 3, "92% Cl 3p"], [11.6, 23.6, 1, "92% Cl 3p"], [11.8, 39.8, 1, "34% Cl 3p, 27% N 2p"], [12.3, 39.6, 1, "31% Cl 3p, 26% N 2p"], [13.4, 33.8, 2, "52% C 2p, 32% H 1s"], [13.7, 27.8, 1, "39% Cl 3p, 20% C 2p"], [14.1, 28.2, 2, "59% C 2p, 38% H 1s"], [14.2, 26.2, 1, "38% Cl 3p, 22% Ga 4s"], [15.4, 36.4, 2, "47% C 2p, 29% N 2p"], [15.7, 27.2, 2, "52% C 2p, 25% H 1s"], [16.5, 31.1, 2, "35% C 2p, 28% N 2p"], [20.4, 47.9, 2, "30% H 1s, 22% C 2s"], [23.1, 42.4, 2, "47% C 2s, 31% H 1s"], [24.3, 120.9, 1, "59% Cl 3s, 29% Ga 3d"], [24.5, 133.3, 1, "56% Cl 3s, 32% Ga 3d"], [26.6, 238.9, 2, "68% Ga 3d, 26% Cl 3s"], [26.6, 345.8, 8, "97% Ga 3d"], [27.9, 65.6, 2, "43% N 2s, 22% C 2s"], [105.7, 165.6, 6, "100% Ga 3p", "DFT's"], [156.5, 87.9, 2, "100% Ga 3s", "DFT's"], [280.2, 435.5, 4, "99% C 1s", "DFT's"], [392.2, 601.4, 2, "100% N 1s", "DFT's"]], "BEB_cross_section_Å²": {"10 eV": 0.315, "12 eV": 0.918, "15 eV": 2.64, "20 eV": 6.03, "30 eV": 10.7, "50 eV": 14.3, "70 eV": 15.1, "100 eV": 14.6, "200 eV": 11.7, "500 eV": 7.06, "1000 eV": 4.38}, "its_peak": {"eV": 72, "Å²": 15.1}, "BEB_rate_coefficient_for_Maxwellian_electrons_m³_per_s": {"kT = 2 eV": 5.3e-16, "kT = 3 eV": 3.8e-15, "kT = 5 eV": 2.2e-14, "kT = 10 eV": 1.1e-13}, "agreement": "Its first level, at 8.61 eV, is 2% above ωB97M-V's vertical ionisation energy. Its peak is 9% above that on Hartree–Fock's levels, and its rate at kT = 3 eV is 11% above theirs."}, "in_ωB97M-V": {"dipole_moment_D": 2.6, "mean_polarisability_Å³": 12.3}, "atoms_in_ωB97X-D3(BJ)_Å": "Ga 0.000 0.000 0.000; Cl -1.060 -0.728 1.749; C 0.955 2.457 -1.173; N 0.276 1.801 -0.074; C -0.166 2.713 0.966; H 0.300 3.188 -1.667; H 1.268 1.727 -1.924; H 1.850 2.992 -0.828; H 0.683 3.256 1.401; H -0.869 3.455 0.565; H -0.667 2.167 1.766", "run_times": ["ωB97X-D3(BJ) relaxations of a neutral species, with its vibrations, and its single points in four functionals and with spin–orbit coupling, and its ions at that structure, its Hartree–Fock orbitals and its dipole in small fields, in PySCF (11 atoms): 956 s on 4 vCPUs (AMD EPYC).", "ωB97X-D3(BJ) single points of a neutral and its cation, with the neutral's Hartree–Fock orbitals and G0W0 levels, in PySCF (11 atoms): 164 s on 4 vCPUs (AMD EPYC)."]}